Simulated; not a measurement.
{"formula": "SiC", "crystal": "4H-SiC", "space_group": "P6_3mc", "property": "how much a point defect lowers the lattice thermal conductivity", "of": {"defect": "Zr on C's site", "site": "2a (0, 0, 0.1874)", "charge": 2, "unpaired_electrons": 0, "guest's_distance_from_that_site_in_r²SCAN_Å": 0.96, "masses_amu": {"Zr": 91.2, "C": 12.0}, "1e20_per_cm3_as_percent_of_the_atoms": 0.1}, "series": ["Defects on C's site in 4H-SiC, at a charge of +2, as scatterers of heat", "Zr on C's site in 4H-SiC, at each charge, as a scatterer of heat", "Zr on C's site in different crystals, at a charge of +2, as a scatterer of heat"], "method": {"programs": "VASP 6.6.1 for the forces, phono3py 4.13 for three-phonon scattering and the Boltzmann equation, FourPhonon 1.3 for four-phonon scattering, and our own scripts for the sum over the three lowest branches, isotope scattering (by Tamura's formula), relaxations, force constants and T-matrix", "steps": ["The defect's spin and starting structure were taken from a separate search of ours in VASP, among several structures. By that search's energies in r²SCAN, set against HSE06's band edges, this is its stable charge for Fermi levels from 0.98 to 1.72 eV above the valence-band top, in a gap of 3.14 eV.", "It was relaxed in r²SCAN in supercells of 72 and 256 sites, and from r²SCAN's structure in HSE06 and in PBEsol in 72, each at that method's own lattice constants, in a uniform background charge. Since one k-point can distort a defect in the small supercell, r²SCAN relaxed it there with 3 symmetric ones, and the force that one alone then leaves was taken out of the other two methods' relaxations. Its distances and stretching constants are given for the large supercell in r²SCAN, and for the small one in the other two.", "In each of those, force constants were calculated for the guest and its first neighbours, and for any far-moved or spin-bearing atoms and their neighbours, by moves of ±0.02 Å, with symmetry used for equivalent atoms. In r²SCAN's small supercell that was done for the nearest 22 atoms, out to about the second neighbours, and every method takes the outer ones' part from there. HSE06 and PBEsol take the change from the small supercell to the large one from r²SCAN. Further out, to about 8 Å, the change in the force constants comes from the defect's strain and the pure crystal's third-order constants.", "Each phonon's rate of scattering is the T-matrix's, which holds to all orders for one defect in an endless crystal (after Mingo and others, 2010). It's averaged over the defect's orientations, multiplied by the concentration, and added to the phonon's other rates. A rate that is given for a frequency is a weighted mean over the phonons within about 12% of it, each scaled to it as the fourth power (or within about 20% and as the square, for the pure crystal's). So near a sharp resonance it can be far from the rate at that very frequency. Mass and bonds interfere, so their separate parts don't add up to the whole. A resonance here is a frequency at which one scattering channel's phase shift rises through an odd multiple of π/2, where that channel scatters as strongly as it can. It may be sharp or very broad, and is counted only if the shift goes on by at least 0.1π before it falls back. The shifts are found with the crystal's spectrum smoothed over about 0.2% of its highest frequency, so a resonance that needs a sharper feature of that spectrum, such as a flat band's edge, isn't counted. In 200 tests on coarser grids of frequencies and wavevectors, 96% gave the same result within 3%. In the others the lowest resonance moved by up to 60%, or was found on only one grid.", "The pure crystal was relaxed in each method, at 0 K and with no thermal expansion. HSE06's was relaxed in r²SCAN with the hybrid's change in the forces and stress added, as found in a supercell of 72 atoms.", "Its harmonic force constants come from moving each atom by ±0.02 Å, in r²SCAN in a supercell of 256 atoms. HSE06's and PBEsol's are those, plus the method's own difference from r²SCAN in 72 atoms. Each supercell has one k-point, away from Γ, and a cutoff of 420 eV. The dipoles' long-range part has VASP's Born charges in PBEsol, and the electronic permittivity in r²SCAN from our DFT code. It's multiplied by 1.02 in HSE06 and 0.92 in PBEsol, as fitted to their distant force constants.", "Its third- and fourth-order constants were fitted to the forces in small, randomly shaken supercells, in r²SCAN and in PBEsol. HSE06 has no fit of its own. It takes r²SCAN's, with the third order multiplied by 1.03, the ratio of the two methods' cubic forces in one shaken supercell.", "The conductivity is the lattice's alone, with three-phonon, four-phonon and natural isotope scattering, and is a mean over directions unless one is named. Relaxation times were summed over a mesh of 3,703 wavevectors, except in the three lowest branches, which our own script summed over 6,000 distinct ones that crowd towards Γ. There the three- and four-phonon rates are interpolated, with the three-phonon ones near Γ calculated on meshes two and four times as fine. For longer waves than were calculated, both are taken to fall as the square of the frequency. What the full solution of the Boltzmann equation adds to the relaxation times' result was taken from a mesh of 1,125 wavevectors, and the tunnelling between branches was added."], "known_error": "This method missed our pass mark against measurements at 300 K. For 11 impurities that give few free carriers, r²SCAN's added thermal resistivity is typically off by a factor of 1.6, either way, where the mark was 1.5. The worst three are off by 2.5 to 3, and the conductivity itself typically by 22%. Of 21 pairs of their samples that differ clearly, 15 are in the right order. A twelfth impurity gave no result. It's much worse for dopants that give free carriers. For five in Si, 3C-SiC and GaN, the measured added resistivity is typically four times r²SCAN's, and can be far more, probably because the carriers' own scattering is left out. So these values aren't those of a crystal with that many free carriers. The change in the force constants is cut off beyond the nearest atoms, in every method alike. Against r²SCAN's own forces for a frozen sound wave, on ten dopants, that put the bonds' part of the scattering off by about 10% in the middle of the acoustic band, and by a typical factor of 1.5 (2.7 at worst) at the lowest frequencies tested, either way. Against published calculations of 12 defects, r²SCAN's added resistivity is within 40% for nine. For three shallow dopants it's about two to four times smaller than theirs, which we haven't explained."}, "results": {"r²SCAN": {"mean_conductivity_at_300_K_without_free_carriers_W_per_m_K": {"pure": 412, "1e17 per cm³": 409, "1e18 per cm³": 383, "1e19 per cm³": 265, "1e20 per cm³": 105, "1e21 per cm³": 33.4}, "defects_per_cm3_that_lower_it_by": {"a tenth": 1.5e+18, "half": 2.1e+19}, "with_1e20_defects_per_cm3": {"fall_at_300_K_percent": 74, "added_thermal_resistivity_at_300_K_m_K_per_kW": 7.1, "conductivity_at_300_K_with_part_of_the_scattering_W_per_m_K": {"the change of mass alone": 165, "the change of the bonds alone": 150}, "other_conductivities_W_per_m_K": {"across c, at 300 K": {"pure": 438, "with_defects": 105}, "along c, at 300 K": {"pure": 360, "with_defects": 106}, "at 200 K": {"pure": 898, "with_defects": 160}, "at 400 K": {"pure": 260, "with_defects": 83.5}, "at 600 K": {"pure": 150, "with_defects": 62.9}, "with boundaries that limit free paths to 20 nm, at 300 K": {"pure": 32.1, "with_defects": 19.8}, "with boundaries that limit free paths to 100 nm, at 300 K": {"pure": 93.8, "with_defects": 34.9}, "with boundaries that limit free paths to 1000 nm, at 300 K": {"pure": 233, "with_defects": 51.9}}, "below_which_half_of_the_heat_is_carried_by_relaxation_times_at_300_K": {"frequency_THz": {"pure": 5.1}, "free_path_nm": {"pure": 700}}, "mean_scattering_rates_of_phonons_at_300_K_per_ns": {"2 THz": {"by_the_defects": 3.0, "by_their_mass_alone": 0.69, "by_their_bonds_alone": 0.63, "in_the_pure_crystal": 1.9}, "3 THz": {"by_the_defects": 160, "by_their_mass_alone": 4.8, "by_their_bonds_alone": 4.2, "in_the_pure_crystal": 6.6}, "4 THz": {"by_the_defects": 56, "by_their_mass_alone": 26, "by_their_bonds_alone": 29, "in_the_pure_crystal": 6.6}, "6 THz": {"by_the_defects": 200, "by_their_mass_alone": 350, "by_their_bonds_alone": 140, "in_the_pure_crystal": 22}, "8 THz": {"by_the_defects": 220, "by_their_mass_alone": 98, "by_their_bonds_alone": 190, "in_the_pure_crystal": 30}, "12 THz": {"by_the_defects": 240, "by_their_mass_alone": 71, "by_their_bonds_alone": 230, "in_the_pure_crystal": 100}}}, "lowest_resonance": {"frequency_THz": 2.8}, "the_guest's_neighbours": [{"to": "1 Si", "distance_Å": 2.34, "stretching_constant_eV_per_Å2": 17.5}, {"to": "1 C", "distance_Å": 2.36, "stretching_constant_eV_per_Å2": 6.9}, {"to": "1 Si", "distance_Å": 2.37, "stretching_constant_eV_per_Å2": 13.0}, {"to": "1 Si", "distance_Å": 2.49, "stretching_constant_eV_per_Å2": 12.3}, {"to": "1 Si", "distance_Å": 2.65, "stretching_constant_eV_per_Å2": 6.9}], "C's_neighbours_in_the_pure_crystal": [{"to": "4 Si", "distance_Å": 1.89, "stretching_constant_eV_per_Å2": 10.1}], "principal_stiffnesses_against_moving_that_atom_alone_eV_per_Å2": {"Zr": [11.0, 21.5, 38.6], "C in the pure crystal": [25.3, 25.3, 25.5]}}, "HSE06": {"mean_conductivity_at_300_K_without_free_carriers_W_per_m_K": {"pure": 454, "1e17 per cm³": 449, "1e18 per cm³": 418, "1e19 per cm³": 282, "1e20 per cm³": 110, "1e21 per cm³": 35.2}, "defects_per_cm3_that_lower_it_by": {"a tenth": 1.3e+18, "half": 1.9e+19}, "with_1e20_defects_per_cm3": {"fall_at_300_K_percent": 76, "added_thermal_resistivity_at_300_K_m_K_per_kW": 6.9, "conductivity_at_300_K_with_part_of_the_scattering_W_per_m_K": {"the change of mass alone": 174, "the change of the bonds alone": 160}, "other_conductivities_W_per_m_K": {"across c, at 300 K": {"pure": 482, "with_defects": 110}, "along c, at 300 K": {"pure": 396, "with_defects": 112}, "at 200 K": {"pure": 973, "with_defects": 167}, "at 400 K": {"pure": 287, "with_defects": 87.9}, "at 600 K": {"pure": 165, "with_defects": 66.3}, "with boundaries that limit free paths to 20 nm, at 300 K": {"pure": 33.0, "with_defects": 20.3}, "with boundaries that limit free paths to 100 nm, at 300 K": {"pure": 98.2, "with_defects": 35.8}, "with boundaries that limit free paths to 1000 nm, at 300 K": {"pure": 251, "with_defects": 53.2}}, "below_which_half_of_the_heat_is_carried_by_relaxation_times_at_300_K": {"frequency_THz": {"pure": 5.1}, "free_path_nm": {"pure": 820}}, "mean_scattering_rates_of_phonons_at_300_K_per_ns": {"2 THz": {"by_the_defects": 2.7, "by_their_mass_alone": 0.69, "by_their_bonds_alone": 0.59, "in_the_pure_crystal": 1.8}, "3 THz": {"by_the_defects": 230, "by_their_mass_alone": 4.8, "by_their_bonds_alone": 3.8, "in_the_pure_crystal": 6.0}, "4 THz": {"by_the_defects": 57, "by_their_mass_alone": 26, "by_their_bonds_alone": 24, "in_the_pure_crystal": 5.9}, "6 THz": {"by_the_defects": 200, "by_their_mass_alone": 340, "by_their_bonds_alone": 150, "in_the_pure_crystal": 20}, "8 THz": {"by_the_defects": 230, "by_their_mass_alone": 96, "by_their_bonds_alone": 200, "in_the_pure_crystal": 30}, "12 THz": {"by_the_defects": 250, "by_their_mass_alone": 70, "by_their_bonds_alone": 240, "in_the_pure_crystal": 91}}}, "lowest_resonance": {"frequency_THz": 2.8}, "the_guest's_neighbours": [{"to": "1 Si", "distance_Å": 2.32, "stretching_constant_eV_per_Å2": 18.4}, {"to": "1 C", "distance_Å": 2.35, "stretching_constant_eV_per_Å2": 7.3}, {"to": "1 Si", "distance_Å": 2.36, "stretching_constant_eV_per_Å2": 13.4}, {"to": "1 Si", "distance_Å": 2.49, "stretching_constant_eV_per_Å2": 12.6}, {"to": "1 Si", "distance_Å": 2.63, "stretching_constant_eV_per_Å2": 7.6}], "C's_neighbours_in_the_pure_crystal": [{"to": "4 Si", "distance_Å": 1.88, "stretching_constant_eV_per_Å2": 10.6}], "principal_stiffnesses_against_moving_that_atom_alone_eV_per_Å2": {"Zr": [11.2, 21.9, 39.3], "C in the pure crystal": [26.1, 26.1, 26.2]}}, "PBEsol": {"mean_conductivity_at_300_K_without_free_carriers_W_per_m_K": {"pure": 415, "1e17 per cm³": 410, "1e18 per cm³": 380, "1e19 per cm³": 255, "1e20 per cm³": 103, "1e21 per cm³": 33.7}, "defects_per_cm3_that_lower_it_by": {"a tenth": 1.2e+18, "half": 1.9e+19}, "with_1e20_defects_per_cm3": {"fall_at_300_K_percent": 75, "added_thermal_resistivity_at_300_K_m_K_per_kW": 7.3, "conductivity_at_300_K_with_part_of_the_scattering_W_per_m_K": {"the change of mass alone": 160, "the change of the bonds alone": 150}, "other_conductivities_W_per_m_K": {"across c, at 300 K": {"pure": 440, "with_defects": 103}, "along c, at 300 K": {"pure": 363, "with_defects": 104}, "at 200 K": {"pure": 888, "with_defects": 157}, "at 400 K": {"pure": 262, "with_defects": 81.4}, "at 600 K": {"pure": 151, "with_defects": 60.8}, "with boundaries that limit free paths to 20 nm, at 300 K": {"pure": 31.6, "with_defects": 19.4}, "with boundaries that limit free paths to 100 nm, at 300 K": {"pure": 92.0, "with_defects": 33.8}, "with boundaries that limit free paths to 1000 nm, at 300 K": {"pure": 230, "with_defects": 49.7}}, "below_which_half_of_the_heat_is_carried_by_relaxation_times_at_300_K": {"frequency_THz": {"pure": 4.9}, "free_path_nm": {"pure": 850}}, "mean_scattering_rates_of_phonons_at_300_K_per_ns": {"2 THz": {"by_the_defects": 2.7, "by_their_mass_alone": 0.81, "by_their_bonds_alone": 0.64, "in_the_pure_crystal": 2.2}, "3 THz": {"by_the_defects": 250, "by_their_mass_alone": 5.9, "by_their_bonds_alone": 4.0, "in_the_pure_crystal": 6.0}, "4 THz": {"by_the_defects": 140, "by_their_mass_alone": 35, "by_their_bonds_alone": 25, "in_the_pure_crystal": 5.8}, "6 THz": {"by_the_defects": 190, "by_their_mass_alone": 310, "by_their_bonds_alone": 170, "in_the_pure_crystal": 23}, "8 THz": {"by_the_defects": 220, "by_their_mass_alone": 78, "by_their_bonds_alone": 200, "in_the_pure_crystal": 35}, "12 THz": {"by_the_defects": 240, "by_their_mass_alone": 72, "by_their_bonds_alone": 230, "in_the_pure_crystal": 100}}}, "lowest_resonance": {"frequency_THz": 2.9}, "the_guest's_neighbours": [{"to": "1 Si", "distance_Å": 2.34, "stretching_constant_eV_per_Å2": 16.8}, {"to": "1 C", "distance_Å": 2.35, "stretching_constant_eV_per_Å2": 6.9}, {"to": "1 Si", "distance_Å": 2.36, "stretching_constant_eV_per_Å2": 13.3}, {"to": "1 Si", "distance_Å": 2.5, "stretching_constant_eV_per_Å2": 11.2}, {"to": "2 C", "distance_Å": 2.57, "stretching_constant_eV_per_Å2": 2.3}, {"to": "1 Si", "distance_Å": 2.65, "stretching_constant_eV_per_Å2": 6.7}], "C's_neighbours_in_the_pure_crystal": [{"to": "4 Si", "distance_Å": 1.89, "stretching_constant_eV_per_Å2": 10.2}], "principal_stiffnesses_against_moving_that_atom_alone_eV_per_Å2": {"Zr": [10.5, 20.3, 36.7], "C in the pure crystal": [24.3, 24.3, 24.3]}}}, "agreement": "At 300 K, 1e20 of these defects per cm³ lower the mean conductivity by 74% in r²SCAN, 76% in HSE06 and 75% in PBEsol. So the methods agree closely on the added resistivity, whose largest value is 1.06 times the smallest. Beside that of the C that it replaces, the guest's mean stiffness is 7% lower in r²SCAN, 8% lower in HSE06 and 7% lower in PBEsol. In every method the changes of mass and of the bonds scatter about equally. The lowest resonance is at 2.8 THz in r²SCAN, 2.8 THz in HSE06 and 2.9 THz in PBEsol.", "structure": {"host": {"cell_in_Å": {"r²SCAN": {"a": 3.076, "c": 10.071}, "HSE06": {"a": 3.069, "c": 10.048}, "PBEsol": {"a": 3.079, "c": 10.08}}, "sites_in_r²SCAN": [["Si", "2a", 0.0, 0.0, 0.0], ["Si", "2b", 0.3333, 0.6667, 0.25], ["C", "2a", 0.0, 0.0, 0.1874], ["C", "2b", 0.3333, 0.6667, 0.4381]], "starting_structure": "a calculated one from the Alexandria database"}, "the_guest's_place_in_r²SCAN_as_fractions_of_the_cell": [0.189, 0.994, 0.112], "nearby_atoms_in_r²SCAN_in_Å_from_the_guest_with_x_along_a_and_y_in_the_plane_of_a_and_b": [["Zr", 0.0, 0.0, 0.0], ["Si", 1.16, -1.02, 1.75], ["C", 1.01, 0.94, -1.91], ["Si", -0.62, 0.06, -2.29], ["Si", -0.7, 1.85, 1.51], ["C", 2.47, 0.0, 0.74], ["C", -0.6, -1.76, -1.81], ["Si", -2.08, -0.89, 1.38], ["Si", 2.54, -0.01, -1.18], ["C", 0.92, 2.61, 0.73], ["C", 0.92, -2.61, 0.76], ["C", -2.16, 0.94, -1.81], ["Si", 0.97, -2.63, -1.15], ["Si", 0.95, 2.71, -1.17], ["Si", 2.48, 1.78, 1.41]]}, "notes": {"on all the methods": ["These values are for this defect alone, spread at random, with no clusters or precipitates. The higher concentrations may be far more than the crystal can dissolve.", "A charged defect comes with free carriers or with other defects that balance its charge, and their own scattering is left out, as is any heat that carriers conduct. For a shallow dopant, the free carriers can scatter more than the dopant does.", "The charge's pull on the ions is included only within the supercell. In 16 tests in r²SCAN, carrying it on to 11 Å by Coulomb's law typically raised the added resistivity by about 10% (from −4 to +21%), so it's probably a little low here, unless other charges screen that pull. The rates at the lowest frequencies typically rose by half, and at most nearly threefold, while some others fell. In 56 more tests it moved the lowest resonance by over 10% in about a tenth, and at most by a factor of two.", "In r²SCAN the guest has moved 1.0 Å off the site of the C that it replaces, so it isn't a plain substitution.", "Spin–orbit coupling is left out.", "In r²SCAN, the added resistivity at 1e20 per cm³ changes by 4.9% without the finest mesh of wavevectors, by relaxation times, and by 2.1% if the second neighbours' own force constants come from the strain alone.", "In the small supercell, one k-point leaves a force of up to 0.21 eV/Å in r²SCAN on the structure that was relaxed with several. So the defect feels its periodic images strongly there, and the other methods' differences from r²SCAN are less sure.", "The pure crystal's own force constants and scattering rates were calculated once beforehand, in 392 core-hours, which the runs below leave out.", "VASP prints its BRMIX warning once in a charged cell's first, rough run, since that starts from neutral atoms' density. That one is harmless."]}, "run_times": ["r²SCAN relaxation in VASP, 2 runs (72 to 256 atoms): 469 to 1,565 s each on 32 vCPUs (Intel Xeon).", "r²SCAN relaxation in VASP (72 atoms): 76 s on 16 vCPUs (AMD EPYC).", "r²SCAN force constants in VASP, 2 runs (72 atoms): 2,155 to 2,340 s each on 16 vCPUs (AMD EPYC, Intel Xeon).", "the change in the force constants, and the supercell's stability, 8 runs: 2 to 3 s each on 4 vCPUs (AMD EPYC, Intel Xeon).", "r²SCAN force constants in VASP, 12 runs (256 atoms): 1,120 to 3,417 s each on 32 vCPUs (AMD EPYC, Intel Xeon).", "the T-matrix, and the Boltzmann equation in phono3py, 3 runs: 259 to 316 s each on 16 vCPUs (AMD EPYC, Intel Xeon).", "the scattering's phase shifts, for any resonances, 3 runs: 47 to 85 s each on 16 vCPUs (AMD EPYC, Intel Xeon).", "HSE06 relaxation in VASP (72 atoms): 349 s on 16 vCPUs (AMD EPYC).", "HSE06 force constants in VASP, 3 runs (72 atoms): 1,015 to 2,034 s each on 16 vCPUs (AMD EPYC, Intel Xeon).", "PBEsol relaxation in VASP (72 atoms): 93 s on 16 vCPUs (Intel Xeon).", "PBEsol force constants in VASP (72 atoms): 1,158 s on 16 vCPUs (AMD EPYC)."]}